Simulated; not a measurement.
{"formula": "Mn5TiO12", "space_group": "C2/m", "property": "Bader charges", "method": {"name": "r²SCAN+U+rVV10 (U = 1.7 eV on Mn and 1.4 eV on Ti), with Bader's analysis of the density", "program": "our DFT code", "known_error": "In our tests on over 100 crystals, our DFT code's and VASP's mean charges of an element differed by 0.01 e in the median, and by about 0.3 e at most, in perchlorates, where our DFT code's match a calculation with all the electrons."}, "notes": ["Sites are numbered by element in the order of the structure's list, and are given only where an element's atoms differ by 0.05 e or more.", "A Bader charge is not an oxidation state: in a salt it's usually smaller, and in an alloy it also counts how the atoms share the space.", "Our own script averages the atoms' charges, and gives any maximum of the density on a bond between two like atoms of a non-metal or metalloid to those atoms.", "The remaining notes are on the crystal's structure and ground state.", "In our tests on oxides, the gap in r²SCAN with a U missed measured ones by 0.5 eV on average, and was about as often too wide as too narrow.", "r²SCAN+U+rVV10 can choose the wrong magnetic order, or give one to a crystal that really has none."], "values": {"mean_charges_e": {"Mn": 1.99, "Ti": 2.37, "O": -1.03}, "charges_of_unlike_sites_e": {"O1": -1.06, "O2": -1.0, "O3": -1.0, "O4": -1.06}, "mean_basin_volumes_Å3": {"Mn": 6.8, "Ti": 6.8, "O": 12.5}}, "structure": {"cell": {"a": 4.995, "b": 8.651, "c": 8.984, "beta": 100.67}, "sites": [["Mn", "2a", 0, 0, 0], ["Mn", "4g", 0, 0.3332, 0], ["Mn", "4h", 0, 0.1667, 0.5], ["Ti", "2d", 0, 0.5, 0.5], ["O", "4i", 0.1945, 0, 0.6085], ["O", "4i", 0.3689, 0, 0.1065], ["O", "8j", 0.1313, 0.1667, 0.8939], ["O", "8j", 0.2069, 0.3292, 0.6085]], "relaxed_in": "r²SCAN+U+rVV10 (U = 1.7 eV on Mn and 1.4 eV on Ti)", "starting_structure": "a calculated one from the Alexandria database"}, "ground_state": {"method": "r²SCAN+U+rVV10", "program": "our DFT code", "energy_above_hull_meV_per_atom": 104, "magnetic_order": "ferromagnetic"}, "run_times": {"this_property": ["Our DFT code, r²SCAN+U+rVV10 single point with Bader charges (18 atoms, 240 k-points, spin-polarised): 36 s on 16 vCPUs (AMD EPYC)."]}}